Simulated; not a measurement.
{"formula": "Au3Zn7", "space_group": "C2/m", "property": "Bader charges", "method": {"name": "r²SCAN, with Bader's analysis of the density", "program": "our DFT code", "known_error": "In our tests on over 100 crystals, our DFT code's and VASP's mean charges of an element differed by 0.01 e in the median, and by about 0.3 e at most, in perchlorates, where our DFT code's match a calculation with all the electrons."}, "notes": ["Sites are numbered by element in the order of the structure's list, and are given only where an element's atoms differ by 0.05 e or more.", "A Bader charge is not an oxidation state: in a salt it's usually smaller, and in an alloy it also counts how the atoms share the space.", "Our own script averages the atoms' charges, and gives any maximum of the density on a bond between two like atoms of a non-metal or metalloid to those atoms.", "Electrons between the atoms, as in an electride, count as an atom's unless the density has a maximum there.", "The values leave out spin–orbit coupling."], "structure": {"cell": {"a": 14.173, "b": 3.933, "c": 5.543, "beta": 103.52}, "sites": [["Au", "2a", 0, 0, 0], ["Au", "4i", 0.1968, 0, 0.6241], ["Zn", "2c", 0, 0, 0.5], ["Zn", "4i", 0.1989, 0, 0.1083], ["Zn", "4i", 0.3979, 0, 0.6948], ["Zn", "4i", 0.4036, 0, 0.2024]], "relaxed_in": "r²SCAN", "starting_structure": "a calculated one from the Alexandria database"}, "values": {"mean_charges_e": {"Au": -0.83, "Zn": 0.35}, "charges_of_unlike_sites_e": {"Au1": -0.9, "Au2": -0.79, "Zn1": 0.31, "Zn2": 0.4, "Zn3": 0.36, "Zn4": 0.32}, "mean_basin_volumes_Å3": {"Au": 20.6, "Zn": 12.6}}, "ground_state": {"method": "r²SCAN", "program": "our DFT code", "energy_above_hull_meV_per_atom": 42, "magnetic_order": "none"}, "run_times": {"this_property": ["Our DFT code, r²SCAN single point with Bader charges (10 atoms, 648 k-points): 21 s on 16 vCPUs (AMD EPYC)."]}}